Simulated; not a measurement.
{"material": "amorphous Al₅₄Ba₂₅Si₁₆B₅ oxide", "nominal_atomic_percent": {"Al": 22.0, "B": 2.04, "Ba": 10.18, "O": 59.27, "Si": 6.52}, "how_its_cells_were_made": "The learned potential PET-MAD-S 1.6 cooled 6 melts of about 100 atoms (starting temperature 3800 to 4500 K) at 100 to 120 K/ps, with its pressure corrected to DFT's, to 45% of their starting temperature, and then to 300 K in a few ps. VASP, in r²SCAN+rVV10 without spin, then relaxed each glass's atoms and volume at 0 K. Springs kept the hot anions from pairing. So fast a quench leaves more disorder than a real glass has, and the composition may really crystallise or unmix.", "cells": 6, "density": {"method": "The volume that VASP's r²SCAN+rVV10 gave after the learned potential's quench.", "known_error": "It was 4% from the measured density (root mean square) in 45 oxide glasses and dense films.", "g_per_cm3": 3.55}, "thermal_conductivity": {"method": "Calculated by the harmonic theory of Allen and Feldman, in r²SCAN+rVV10 without spin, by our plane-wave PAW DFT code. That relaxed each cell's atoms again at its volume, to 0.003 eV/Å, and found its force constants by perturbation theory, at 500 eV and Γ. They were interpolated to 4×4×4 wavevectors, with the long-ranged forces of the Born charges. A mode's diffusivity sums its couplings to the others by the heat flux, and we gave that sum's delta function a Gaussian's standard deviation of 1.3 meV, which is four spacings of the lower half of the modes. The modes have Bose–Einstein statistics, and the structure is frozen at every temperature. Anharmonicity, the long free paths of sound waves, any electrons' heat and a film's interfaces are left out.", "known_error": "It usually reads low, and it failed its check on films. For about 55 bulk oxide glasses at room temperature, it gave a median 0.8 of the measured value, and 0.65 to 1.1 for eight in ten. About a quarter of those were measured as diffusivities, which we multiplied by our own heat capacities. For 19 oxide and nitride films the median was 0.8 too, but that range was 0.5 to 1.6, and it predicted the changes between one laboratory's films no better than assuming none. In–Zn and In–Ga–Zn oxides read 0.45 to 0.75, and no oxide of Hf or Zr could be checked. Other temperatures are nearly unchecked, and the cold values can be much lower still, as Si₃N₄'s was at 100 K.", "numerical_tests": "In tests on three to fourteen oxide cells each, other k-points, a higher cutoff or HSE06 moved the value at 300 K by under 2%. Twice the atoms moved Al₂O₃'s by 2%, and SiO₂'s by −1 ± 8%. VASP's force constants, with our own sum, agreed within 3% in two cells.", "cautions": ["Some of these results are doubtful; see the notes after them."], "at_300_k_w_per_m_k": 0.685, "its_standard_error_over_the_cells": 0.02, "by_cell_at_300_k_w_per_m_k": {"1": 0.772, "2": 0.681, "3": 0.702, "4": 0.645, "5": 0.634, "6": 0.679}, "thermal_diffusivity_at_300_k_mm2_per_s": 0.362, "by_temperature_w_per_m_k": {"100 K": 0.342, "150 K": 0.475, "200 K": 0.569, "250 K": 0.636, "300 K": 0.685, "400 K": 0.75, "500 K": 0.787, "600 K": 0.811}, "notes_on_the_results": {"cautions": ["In cell 2, some interpolated modes away from Γ are imaginary, and are left out."]}}, "minimum_thermal_conductivity": {"method": "Cahill and Pohl's formula, for comparison, with the speeds of sound from Voigt's averages of VASP's r²SCAN+rVV10 elastic constants. For those a learned potential proposed how the ions follow a strain.", "known_error": "For about 75 oxides and nitrides, the value at 300 K was a median 1.0 times the measured one, and 0.7 to 1.6 for eight in ten. Such cells' Young's moduli average about a fifth under the measured ones, so the speeds are probably a tenth low.", "longitudinal_and_transverse_speeds_km_per_s": [5.22, 2.79], "at_300_k_w_per_m_k": 0.9, "at_high_temperature_w_per_m_k": 1.0}, "thermodynamics": {"method": "Our harmonic sums over the same r²SCAN+rVV10 modes of our DFT code, at constant volume.", "known_error": "They weren't checked against measurements. They leave out anharmonicity, expansion, the glass transition and the configurational entropy.", "heat_capacity_j_per_g_k": {"100 K": 0.22, "150 K": 0.323, "200 K": 0.408, "250 K": 0.477, "300 K": 0.533, "400 K": 0.613, "500 K": 0.664, "600 K": 0.697}, "vibrational_entropy_at_300_k_j_per_k_and_mole_of_atoms": 17.9, "zero_point_energy_mev_per_atom": 85.3}, "vibrations": {"method": "Our sums over the same harmonic r²SCAN+rVV10 modes and Allen–Feldman diffusivities of our DFT code, with the cells pooled. A participation ratio is 1 where all atoms share a mode's energy equally.", "known_error": "They weren't checked against measurements. In four cells of various glasses, VASP's wavenumbers agreed within about 5 cm⁻¹ (root mean square). So small a cell describes the lowest band poorly, and overstates a localised mode's participation ratio.", "columns": ["per cent of the modes", "their mean diffusivity in mm²/s", "per cent of the conductivity at 300 K", "their mean participation ratio at Γ", "per cent of the infrared intensity at Γ, by the Born charges of every cell"], "by_wavenumber_per_cm": {"0 to 100": [10.3, 0.471, 19.8, 0.13, 1.3], "100 to 200": [14.5, 0.438, 25.1, 0.39, 3.5], "200 to 300": [13.3, 0.418, 20.3, 0.44, 3.7], "300 to 400": [12.5, 0.384, 15.8, 0.43, 7.0], "400 to 500": [9.6, 0.281, 7.8, 0.38, 7.9], "500 to 600": [7.2, 0.215, 3.7, 0.31, 6.2], "600 to 700": [8.7, 0.231, 3.9, 0.29, 12.3], "700 to 800": [6.9, 0.157, 1.7, 0.18, 13.7], "800 to 900": [5.9, 0.124, 0.9, 0.1, 16.2], "900 to 1000": [6.0, 0.145, 0.8, 0.12, 12.8], "1000 to 1100": [3.4, 0.122, 0.3, 0.07, 8.4], "1100 to 1200": [0.6, 0.074, 0.0, 0.03, 1.8], "1200 to 1300": [0.4, 0.031, 0.0, 0.02, 2.0], "1300 to 1400": [0.4, 0.031, 0.0, 0.02, 2.0], "1400 to 1500": [0.2, 0.021, 0.0, 0.02, 0.9], "1500 to 1600": [0.1, 0.022, 0.0, 0.02, 0.3]}}, "dielectric_response": {"method": "Perturbation theory in r²SCAN+rVV10 by our DFT code, on a shifted 2×2×2 mesh, with the ions' part from the harmonic modes at Γ. One soft mode can dominate that part in a cell, so these are medians over every cell.", "known_error": "These weren't themselves checked against measurements. In 356 oxide cells both constants were a median 2% above those of a method in VASP, whose static constant erred by about 25% against measured oxides. That one was 1.6 to 1.8 times too high for five of nine films with much La or Zr, and only 0.4 to 0.6 of the four highest measured constants, those of Nb₂O₅, SrTa₂O₆, LaLuO₃ and a bismuth borate.", "electronic_dielectric_constant": 2.68, "static_dielectric_constant": 9.11, "mean_born_charges_e": {"Al": 2.57, "B": 2.1, "Ba": 2.61, "O": -1.81, "Si": 3.04}}, "run_times": ["r²SCAN+rVV10 relaxation, perturbation theory with a field and Allen–Feldman sums in our DFT code, 6 runs (98 to 101 atoms): 388 to 485 s each on 16 vCPUs (AMD EPYC)."]}